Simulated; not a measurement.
{"material": "amorphous ZrO₂", "defect": "Os in place of Zr", "method": "These results are calculated by density functional theory, in the hybrid HSE06 unless a key names another functional. The film is modelled by 6 periodic cells, with no surface, which were chosen from 12 for a low energy and a wide gap. First the learned potential PET-MAD-S 1.6 quenched them from the melt at about 70 K/ps, with springs to keep hot anions from pairing. r²SCAN then aged each by keeping whichever of over 100 local disturbances lowered it, and r²SCAN+rVV10 relaxed it to zero stress. Plain r²SCAN then relaxed its atoms once more. Each site is a random Zr atom of a cell. The film only relaxes about the defect, and isn't melted or annealed with it, so an impurity that was there during growth may be bonded otherwise. Our plane-wave PAW DFT code relaxed each charge at fixed volume and spin, first in r²SCAN (500 eV) from distorted starts and from the neighbouring charges' structures, and then in HSE06 (450 eV) from the best of those, at Γ. Spin–orbit coupling and zero-point motion are left out. Charged cells have Kumagai and Oba's correction, and vertical levels that of Gake et al., both in our own code, with the film's dielectric constants from perturbation theory in r²SCAN, at Γ in one to three of its cells.", "known_error": "In our tests, mostly on vacancies, H and main-group guests in oxides and nitrides, a site's thermodynamic level in HSE06 moved by 0.05 eV in VASP at the same structures (root mean square), by 0.2 in a cell four times as large, and by 0.2 with 60% more starts, which moved a mean of six sites by 0.1. Most hardly moved, and a few by 1 eV or more. Those starts moved HSE06's vertical levels by 0.4 eV, and formation energies in both HSE06 and r²SCAN by 0.2, apart from two sites in Si₃N₄. Where we compared them, HSE06's gaps of such cells lay from about 1.5 eV under measured ones (SiO₂ and AlN) to about 1 over (Nb₂O₅), so whether a level near an edge is in a real film's gap isn't settled.", "check_against_measurements": "In HSE06, eleven vertical levels in amorphous oxides were 0.9 eV from measured absorption, photoemission and detrapping energies (root mean square), which misses our bar of 0.6, though an absorption also has the attraction that these leave out. The error in a change was 1.2 eV, against 2.1 for predicting none. HSE06's thermodynamic levels in two silicate glasses failed against redox potentials in melts: under 80% of pairs were in order, and changes were worse than predicting none. A melt compensates each charge and these cells don't, and the errors follow the defect's charge, by about 1 eV for each unit.", "definitions": "A level is the Fermi level at which two relaxed charges are equal in energy, whatever barrier lies between them. A vertical level keeps the atoms of its first charge, and has no attraction between electron and hole. Each method's edges are its own highest filled and lowest empty levels of the same cell with nothing added. They can be tail states, and they and the film's own traps can lie on the miscoordinated atoms that a fast quench leaves. U is the level at which a charge gains an electron less that at which it loses one. It is given only at sites where every carrier is on or beside the defect, and the spin on the Os changes in both steps with no bond between anions made or broken, so its mean needn't be the difference of the mean levels. A carrier counts as spread if under about half of it lies in a sphere of 15 atoms' volume. So small a cell can't hold a shallow, hydrogen-like state. A state with no unpaired electron is spin-restricted. Each method has its own state of each charge, which is the lowest that it found, except that one with a spread carrier has to be 0.7 eV lower to count, and one with a carrier trapped elsewhere 0.5 eV. Charges that weren't tried can be lower, as the film itself can trap further carriers. A bond is any contact within 0.45 Å of the covalent radii's sum that no third atom bridges at over 80°. Formation energies have the Fermi level at the method's own valence edge, and exchange atoms with hcp Os and ω-Zr. They leave out what the glass itself gained, where undoing the defect shows a gain. If the Os held all the change, its formal valence would be the charge plus 4. An atom's spin or share is that in its Voronoi cell.", "charges_tried": ["+2", "+1", "0", "−1", "−2"], "site": "2 of 6", "place_angstrom": [6.92, 5.76, 0.53], "bonds_of_the_Zr_that_was_there_in_r2scan": "O at 2.10, O at 2.12, O at 2.15, O at 2.20, O at 2.23, O at 2.25, O at 2.29, O at 2.45 Å", "the_host_cells_atoms_by_number_of_bonds_in_r2scan": {"O": {"2": 3, "3": 43, "4": 26}, "Zr": {"5": 1, "6": 15, "7": 16, "8": 4}}, "structure_before_relaxing_made_from_the_r2scan_host": {"lattice_angstrom": [[10.861, 0.151, -0.11], [0.15, 10.76, 0.045], [-0.113, 0.045, 11.464]], "positions_angstrom": {"O1": [0.73, 4.31, 7.29], "O2": [6.19, 6.11, 2.67], "O3": [8.78, 1.59, 7.95], "O4": [4.35, 8.71, 2.46], "O5": [4.2, 3.57, 3.59], "O6": [9.13, 3.8, 9.23], "O7": [7.6, 9.47, 9.8], "O8": [1.07, 7.69, 3.89], "O9": [5.86, 8.81, 6.15], "O10": [7.68, 1.45, 10.52], "O11": [7.83, 4.8, 4.19], "O12": [6.76, 4.52, 10.33], "O13": [4.13, 9.44, 11.27], "O14": [4.54, 1.29, 11.32], "O15": [1.92, 7.58, 10.97], "O16": [0.41, 2.26, 9.18], "O17": [2.06, 2.89, 0.31], "O18": [6.11, 3.83, 1.19], "O19": [1.89, 5.22, 5.14], "O20": [6.24, 3.5, 5.52], "O21": [0.19, 0.56, 0.43], "O22": [4.6, 7.07, 7.99], "O23": [7.41, 7.14, 4.8], "O24": [0.77, 10.2, 3.79], "O25": [3.66, 10.44, 4.67], "O26": [0.07, 10.2, 6.84], "O27": [3.08, 10.4, 7.68], "O28": [3.69, 4.33, 6.91], "O29": [3.76, 1.9, 5.94], "O30": [10.2, -0.07, 9.42], "O31": [2.92, 2.02, 8.66], "O32": [1.68, 2.32, 4.25], "O33": [6.6, 6.89, 9.81], "O34": [0.8, 1.76, 6.66], "O35": [5.22, 6.02, 5.3], "O36": [10.17, 5.62, 4.28], "O37": [10.24, 1.79, 2.98], "O38": [8.07, 9.63, 7.39], "O39": [2.84, 6.3, 2.16], "O40": [9.06, 10.29, 1.9], "O41": [8.75, 6.04, 10.92], "O42": [6.71, 9.46, 3.83], "O43": [2.85, 5.44, 9.22], "O44": [2.15, 10.86, 10.16], "O45": [7.63, 2.49, 3.04], "O46": [9.8, 7.99, 6.16], "O47": [0.65, 5.04, 10.47], "O48": [8.58, 4.92, 1.79], "O49": [0.96, 8.74, 9.03], "O50": [7.55, 6.92, 7.42], "O51": [1.6, 6.89, 7.17], "O52": [6.26, 4.65, 7.89], "O53": [5.37, 1.07, 2.92], "O54": [9.03, 4.99, 6.86], "O55": [10.57, 6.73, 1.85], "O56": [10.1, 6.87, 8.51], "O57": [10.09, 3.06, 0.39], "O58": [6.09, 0.96, 6.67], "O59": [9.24, 8.35, 3.64], "O60": [0.41, 4.04, 2.4], "O61": [6.71, 10.44, 1.16], "O62": [7.72, 7.58, 1.28], "O63": [10.16, 8.82, 0.2], "O64": [8.83, 10.87, 4.72], "O65": [4.8, 6.33, 11.43], "O66": [9.67, 2.81, 5.3], "O67": [4.3, 3.73, 10.22], "O68": [3.55, 7.81, 4.91], "O69": [1.77, 8.99, 1.58], "O70": [2.76, 0.76, 2.15], "O71": [5.67, 1.89, 8.96], "O72": [5.43, 10.08, 8.53], "Zr73": [5.48, 7.71, 4.08], "Zr74": [2.1, 3.29, 6.04], "Zr75": [3.45, 6.35, 6.39], "Zr76": [9.7, 1.86, 10.3], "Zr77": [2.2, 3.52, 9.95], "Zr78": [5.98, 2.73, 10.94], "Zr79": [10.01, 8.99, 7.95], "Zr80": [4.66, 10.47, 6.44], "Zr81": [8.51, 6.56, 3.11], "Zr82": [-0.11, 6.03, 6.3], "Zr83": [7.44, 0.43, 2.96], "Zr84": [0.94, 1.93, 1.68], "Zr85": [8.24, 5.58, 8.99], "Zr86": [4.92, 5.52, 9.45], "Zr87": [8.14, 9.26, 0.3], "Zr88": [8.09, 9.03, 5.37], "Zr89": [9.41, 3.56, 3.41], "Zr90": [4.7, 10.61, 1.38], "Zr91": [6.38, 8.25, 8.31], "Zr92": [7.22, 0.53, 8.55], "Zr93": [1.25, 6.65, 9.27], "Zr94": [5.25, 2.88, 7.09], "Zr95": [7.05, 5.39, 6.02], "Zr96": [2.51, 9.1, 3.61], "Zr97": [10.63, 8.91, 2.32], "Zr98": [10.33, 5.08, 0.46], "Zr99": [10.6, 0.93, 4.9], "Zr100": [3.9, 0.38, 9.58], "Zr101": [9.94, 3.18, 7.4], "Zr102": [0.9, 9.53, 11.03], "Zr103": [3.56, 7.54, 0.77], "Zr104": [1.12, 0.43, 8.23], "Zr105": [6.09, 3.96, 3.24], "Zr106": [1.28, 5.77, 3.23], "Zr107": [3.61, 1.68, 3.81], "Os108": [6.92, 5.76, 0.53]}}, "gap_in_hse06_ev": 5.35, "gap_in_r2scan_ev": 4.2, "levels": [{"charges": "+2/+1", "above_valence_edge_in_hse06_ev": 1.43, "below_conduction_edge_in_hse06_ev": 3.92, "above_valence_edge_in_r2scan_ev": 0.84}, {"charges": "+1/0", "above_valence_edge_in_hse06_ev": 2.62, "below_conduction_edge_in_hse06_ev": 2.73, "above_valence_edge_in_r2scan_ev": 2.0}, {"charges": "0/−1", "above_valence_edge_in_hse06_ev": 3.03, "below_conduction_edge_in_hse06_ev": 2.32, "above_valence_edge_in_r2scan_ev": 2.33}, {"charges": "−1/−2", "above_valence_edge_in_hse06_ev": 3.74, "below_conduction_edge_in_hse06_ev": 1.61, "above_valence_edge_in_r2scan_ev": 2.96}], "vertical_levels": [{"from_charge": "+2", "to_charge": "+1", "above_valence_edge_in_hse06_ev": 2.61, "below_conduction_edge_in_hse06_ev": 2.74}, {"from_charge": "+1", "to_charge": "+2", "above_valence_edge_in_hse06_ev": 0.19, "below_conduction_edge_in_hse06_ev": 5.16}, {"from_charge": "+1", "to_charge": "0", "above_valence_edge_in_hse06_ev": 3.61, "below_conduction_edge_in_hse06_ev": 1.74}, {"from_charge": "0", "to_charge": "+1", "above_valence_edge_in_hse06_ev": 1.64, "below_conduction_edge_in_hse06_ev": 3.71}, {"from_charge": "0", "to_charge": "−1", "above_valence_edge_in_hse06_ev": 4.2, "below_conduction_edge_in_hse06_ev": 1.15}, {"from_charge": "−1", "to_charge": "0", "above_valence_edge_in_hse06_ev": 1.99, "below_conduction_edge_in_hse06_ev": 3.35}, {"from_charge": "−1", "to_charge": "−2", "above_valence_edge_in_hse06_ev": 4.57, "below_conduction_edge_in_hse06_ev": 0.78}, {"from_charge": "−2", "to_charge": "−1", "above_valence_edge_in_hse06_ev": 2.89, "below_conduction_edge_in_hse06_ev": 2.46}], "u_by_charge_in_hse06_ev": {"+1": 1.18, "0": 0.41, "−1": 0.71}, "states_in_hse06": [{"charge": "+2", "unpaired_electrons": 2, "carriers": "on or beside the defect", "lowest_of_the_charges_tried_at_fermi_levels": "below 1.43 eV", "formation_energy_in_r2scan_ev": 6.88, "correction_included_in_hse06_ev": 0.33, "bonds_of_the_added_Os": "O at 1.91, O at 1.96, O at 1.97, O at 2.01, O at 2.02, O at 2.02, O at 2.03 Å", "atoms_with_most_spin": [{"atom": "Os108", "spin": 1.34}, {"atom": "O65", "spin": 0.11, "from_the_added_atom_angstrom": 2.0, "bonds": "Os at 2.03, Zr at 2.12, Zr at 2.20 Å"}, {"atom": "O18", "spin": 0.11, "from_the_added_atom_angstrom": 2.0, "bonds": "Os at 1.96, Zr at 2.11, Zr at 2.14 Å"}], "other_minima": [{"uncorrected_energy_over_this_in_hse06_ev": 0.24, "unpaired_electrons": 2}], "unpaired_electrons_tried_in_either_method": [0, 2], "starts": {"HSE06": 2, "r²SCAN": 10}, "largest_force_ev_per_angstrom": 0.013, "relaxed_positions_of_atoms_that_moved_over_0.15_angstrom": {"O2": [6.33, 5.82, 2.47], "O7": [7.91, 9.4, 9.67], "O9": [5.72, 8.87, 6.14], "O12": [6.75, 4.64, 10.45], "O18": [6.24, 3.8, 1.13], "O25": [3.8, 10.44, 4.61], "O26": [-0.07, 10.23, 6.95], "O32": [1.83, 2.52, 4.16], "O33": [6.6, 6.96, 9.61], "O38": [7.99, 9.7, 7.28], "O40": [9.05, 10.15, 1.84], "O41": [8.54, 5.99, 11.06], "O45": [7.76, 2.39, 3.06], "O50": [7.53, 7.0, 7.28], "O53": [5.45, 1.14, 2.81], "O56": [9.96, 6.93, 8.74], "O61": [6.71, 10.25, 1.13], "O62": [7.64, 7.39, 1.26], "O65": [5.1, 6.33, 11.55], "O68": [3.43, 7.89, 4.98], "O71": [5.75, 2.0, 8.91], "Zr73": [5.38, 7.96, 4.3], "Zr79": [9.83, 9.0, 8.17], "Zr87": [8.16, 9.11, 0.23], "Zr105": [6.22, 3.75, 3.27], "Os108": [7.01, 5.56, 0.7]}}, {"charge": "+1", "unpaired_electrons": 3, "carriers": "on or beside the defect", "lowest_of_the_charges_tried_at_fermi_levels": "above 1.43 eV and below 2.62 eV", "formation_energy_in_r2scan_ev": 7.72, "correction_included_in_hse06_ev": 0.08, "bonds_of_the_added_Os": "O at 1.92, O at 1.94, O at 1.97, O at 1.99, O at 2.01, O at 2.03 Å", "atoms_with_most_spin": [{"atom": "Os108", "spin": 2.04}, {"atom": "O2", "spin": 0.21, "from_the_added_atom_angstrom": 1.9, "bonds": "Os at 1.92, Zr at 2.33, Zr at 2.49, Zr at 2.52 Å"}, {"atom": "O18", "spin": 0.16, "from_the_added_atom_angstrom": 1.9, "bonds": "Os at 1.94, Zr at 2.14, Zr at 2.15 Å"}, {"atom": "O65", "spin": 0.14, "from_the_added_atom_angstrom": 2.0, "bonds": "Os at 1.97, Zr at 2.10, Zr at 2.22 Å"}], "other_minima": [{"uncorrected_energy_over_this_in_hse06_ev": 0.39, "unpaired_electrons": 1}], "unpaired_electrons_tried_in_either_method": [1, 3], "starts": {"HSE06": 2, "r²SCAN": 13}, "largest_force_ev_per_angstrom": 0.025, "relaxed_positions_of_atoms_that_moved_over_0.15_angstrom": {"O2": [6.09, 5.94, 2.72], "O5": [4.16, 3.49, 3.74], "O12": [6.84, 4.71, 10.63], "O18": [5.95, 3.77, 1.27], "O33": [6.62, 6.95, 9.66], "O41": [9.09, 6.3, 10.69], "O48": [8.43, 4.91, 1.64], "O56": [10.17, 6.83, 8.31], "O61": [6.69, 10.28, 1.2], "O62": [7.53, 7.34, 1.18], "O65": [4.89, 6.33, 11.58], "Zr73": [5.43, 7.81, 4.22], "Zr87": [8.09, 9.08, 0.28], "Zr105": [6.07, 3.71, 3.4], "Os108": [6.64, 5.55, 0.92]}}, {"charge": "0", "unpaired_electrons": 2, "carriers": "on or beside the defect", "lowest_of_the_charges_tried_at_fermi_levels": "above 2.62 eV and below 3.03 eV", "formation_energy_in_r2scan_ev": 9.73, "bonds_of_the_added_Os": "O at 1.95, O at 2.01, O at 2.03, O at 2.05, O at 2.06, O at 2.12 Å", "atoms_with_most_spin": [{"atom": "Os108", "spin": 1.47}, {"atom": "O18", "spin": 0.17, "from_the_added_atom_angstrom": 1.9, "bonds": "Os at 1.95, Zr at 2.12, Zr at 2.15 Å"}, {"atom": "O62", "spin": 0.12, "from_the_added_atom_angstrom": 2.0, "bonds": "Os at 2.01, Zr at 2.03, Zr at 2.27 Å"}], "other_minima": [{"uncorrected_energy_over_this_in_hse06_ev": 0.38, "unpaired_electrons": 0}], "unpaired_electrons_tried_in_either_method": [0, 2, 4], "starts": {"HSE06": 2, "r²SCAN": 11}, "largest_force_ev_per_angstrom": 0.034, "relaxed_positions_of_atoms_that_moved_over_0.15_angstrom": {"O2": [6.05, 6.06, 2.8], "O12": [6.85, 4.68, 10.57], "O18": [5.96, 3.81, 1.26], "O41": [9.09, 6.29, 10.7], "O56": [10.19, 6.84, 8.32], "O62": [7.57, 7.36, 1.19], "Zr86": [5.02, 5.63, 9.53], "Zr87": [8.09, 9.1, 0.28], "Zr105": [6.07, 3.83, 3.38], "Os108": [6.67, 5.58, 0.91]}}, {"charge": "−1", "unpaired_electrons": 1, "carriers": "on or beside the defect", "lowest_of_the_charges_tried_at_fermi_levels": "above 3.03 eV and below 3.74 eV", "formation_energy_in_r2scan_ev": 12.05, "correction_included_in_hse06_ev": 0.06, "bonds_of_the_added_Os": "O at 2.03, O at 2.06, O at 2.07, O at 2.09, O at 2.11, O at 2.13 Å", "atoms_with_most_spin": [{"atom": "Os108", "spin": 0.8}], "unpaired_electrons_tried_in_either_method": [1, 3, 5], "starts": {"HSE06": 1, "r²SCAN": 12}, "largest_force_ev_per_angstrom": 0.037, "relaxed_positions_of_atoms_that_moved_over_0.15_angstrom": {"O2": [6.06, 6.5, 2.74], "O11": [7.65, 4.73, 4.05], "O12": [6.87, 4.65, 10.58], "O18": [5.94, 3.65, 1.26], "O41": [9.14, 6.28, 10.64], "O45": [7.75, 2.34, 3.05], "O53": [5.43, 1.23, 2.96], "O56": [10.19, 6.83, 8.28], "O59": [9.11, 8.28, 3.5], "O61": [6.69, 10.29, 1.24], "O62": [7.64, 7.37, 1.05], "O65": [4.84, 6.33, 11.61], "Zr79": [10.12, 8.99, 7.84], "Zr81": [8.28, 6.52, 2.98], "Zr86": [5.03, 5.63, 9.58], "Zr87": [8.1, 9.11, 0.27], "Zr105": [6.08, 3.52, 3.29], "Os108": [6.65, 5.53, 1.01]}}, {"charge": "−2", "unpaired_electrons": 0, "carriers": "on or beside the defect", "lowest_of_the_charges_tried_at_fermi_levels": "above 3.74 eV", "formation_energy_in_r2scan_ev": 15.02, "correction_included_in_hse06_ev": 0.29, "bonds_of_the_added_Os": "O at 2.08, O at 2.12, O at 2.15, O at 2.15, O at 2.15, O at 2.16 Å", "unpaired_electrons_tried_in_either_method": [0, 2, 4], "starts": {"HSE06": 1, "r²SCAN": 12}, "largest_force_ev_per_angstrom": 0.013, "relaxed_positions_of_atoms_that_moved_over_0.15_angstrom": {"O2": [6.02, 6.51, 2.76], "O11": [7.67, 4.76, 4.08], "O12": [6.86, 4.66, 10.59], "O18": [5.91, 3.5, 1.24], "O35": [5.21, 6.08, 5.45], "O41": [9.13, 6.28, 10.65], "O45": [7.73, 2.37, 3.09], "O56": [10.19, 6.84, 8.3], "O59": [9.11, 8.27, 3.52], "O62": [7.61, 7.4, 1.09], "O65": [4.76, 6.31, 11.59], "Zr81": [8.23, 6.51, 2.97], "Zr86": [5.01, 5.64, 9.62], "Zr87": [8.08, 9.11, 0.29], "Zr105": [6.09, 3.63, 3.22], "Os108": [6.64, 5.48, 1.07]}}]}